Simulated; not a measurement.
{"step": "Ru(dmpd)2* → Ru(CH3C(CH2)CHC(CH2)CH2)(dmpd)* + H*", "covered_by": "CO*, 10 in the cell, or 5.9 a nm²", "abbreviations": {"dmpd": "2,4-dimethylpentadienyl, C7H11"}, "face": "Ru(10-15)", "about": "Part of a network of reactions for the thermal atomic layer deposition of Ru on itself. The slab was cut from the crystal at rev-vdW-DF2's lattice (a = 2.711, c = 4.276 Å), and is 7.2 Å thick, with its lowest 50% of atoms held. It has narrow (0001) terraces, between steps of both close-packed sorts. In rev-vdW-DF2's tests of this slab with Cl, CO and an adatom, a finer k-mesh than the energies' moved an energy of adsorption by up to 0.01 eV (0.6%), a wider cell (where the site was the same) by 0.01 eV (0.6%), and more held layers by 0.13 eV (7.0%), where the percentages are of those energies' mean size.", "method": "Plane-wave PAW DFT in our DFT code. rev-vdW-DF2 made the structures and vibrations, from starts that learned potentials proposed, and r²SCAN+rVV10, optB88-vdW and RPBE are single points on those structures. optB88-vdW is close kin to rev-vdW-DF2, so their agreement shows little. RPBE has no dispersion, so it binds large fragments too weakly, to the slab and to each other. A star marks what is adsorbed. Energies are electronic, with no zero-point energy unless they say so. PET-MAD ran with D3 dispersion. The slab is Ru100, with its lowest 50 atoms held, in a cell of 1.69 nm² by 25 Å, with a dipole correction. Its k-mesh is 2×2 shifted for structures and 2×2 shifted for energies, which are extrapolated from a Gaussian smearing of 0.2 eV. Each energy had a search for lower electronic states. rev-vdW-DF2's also tested for a magnet, and the other methods have spin only where it found one. In a bond or a structure the slab's atoms are marked (s) and the layer's (l), and z is from the slab's highest atom under the layer alone. Atoms count as bonded within 1.22 times the sum of their covalent radii plus 0.1 Å, and hollows of different stacking aren't told apart. Wavenumbers are with the slab held still, so by the reduced mass the stretch of a bond to one of its atoms is too low, by up to about half where that atom is much the lighter. The layer is held still too, so the stretch of a heavy atom's bond to one of its light atoms can be several times too low. The layer's copies are spectators, and whatever the equation names is added to them. Every structure has that same count, which stay whole on the slab but are arranged anew, and its energy is taken against the layer alone, as its own search arranged it, which needn't be the lowest way. What is added can squeeze the spectators into the rest of a small cell, which can cost more than on a wide face at this coverage. Only a metal atom that is added, bare or in a complex, may bond to spectators, and not if one of its ligands is their like. Any other bond to one counts as another species, and so as another step. Whether such a layer would form, or last at a process's temperature, isn't tested here. Each reactant and product is at its lowest found, in a cell of its own with the whole layer. But Ru(dmpd)2* was sought by landing the free molecule, so a lower form may lie behind a barrier. A path may pass through such a form, and the values still count from the given one.", "the_layer_alone_in_rev-vdW-DF2": {"copies_by_their_bonds": {"C to 2 Ru": 10}}, "search": "The learned potential PET-MAD began 18 scans and 40 guesses with the bonds half made, tried tops in 64 further arrangements of the spectators, and refined the lowest. DFT tried 3 of its lowest paths, and a lower one may exist. Moves between sites, of the spectators too, are taken to be faster than the step.", "known_errors": ["Against 15 barriers of small molecules on Ru, Rh, Ir and NiAl, derived from measurements (three are those of functionals that match molecular beams, one of them RPBE), the mean absolute error was 0.41 eV (46% of the mean size) in rev-vdW-DF2, 0.50 (55%) in r²SCAN+rVV10, 0.35 (39%) in optB88-vdW and 0.16 (18%) in RPBE. On average rev-vdW-DF2 put the 7 from the gas 0.56 eV (77%) too low, the 5 splittings on the surface 0.29 eV (31%) too low and the 3 recombinations 0.28 eV (22%) too high. In rev-vdW-DF2, 29 differences between them of over 0.2 eV (0.87 on average) were 58% off, and 86% had the right sign. So rev-vdW-DF2 missed our pass mark (0.2 eV and 25%, with differences under 50% off and 85% right in sign). RPBE met it. Trends between faces are barely tested. No measured case had a halogen, a precursor or a large ligand, or was on Mo or a silicide.", "In all 26 whole reactions that were checked against tabulated enthalpies (of metal halides, carbonyls and RuO₄), all four methods put the way from the gaseous precursor to the film too far uphill, by a mean 1.6 to 1.9 eV a molecule (47% to 57% of the mean size). Their spread doesn't show this error, and how it's shared among the steps is unknown.", "That check is of clean faces. Among spectators only two values were checked, water's binding among O on Ru and CO's barrier to burning among O on Rh (with 0.44 of a layer, against the measured 0.5), and the mean absolute error was 0.18 eV (20% of the mean size) in rev-vdW-DF2, 0.33 (37%) in r²SCAN+rVV10, 0.18 (21%) in optB88-vdW and 0.27 (30%) in RPBE. These are too few for a pass.", "A lower arrangement may exist. A fragment that is no step's reactant has seldom had such a start.", "Of 161 random states and tops on covered faces, a search twice as long from another seed found one lower by over 0.1 eV for 29 (18%), by 1.12 eV at most, and only a higher one for 25. It found one for 1 of the 2 that had none.", "In 14 random cases with no spin in the narrower cells, VASP's r²SCAN+rVV10 gave the saddles' heights over their two ends within 0.008 eV of this program's on average (1.0% of their mean size), and 0.04 eV at worst."], "outcome": "The top is a saddle that was converged on DFT's forces, with a negative curvature along its mode. DFT relaxations from its two sides gave the structures before and after it. Those could stop at 0.05 eV/Å, so either may be a shelf and no true minimum.", "top_above_the_reactants_eV": {"covered": {"rev-vdW-DF2": 0.34, "r²SCAN+rVV10": 0.32, "optB88-vdW": 0.41, "RPBE": 0.44, "range": "0.12 eV, 32% of their mean size (0.09 eV without RPBE)"}, "clean": {"rev-vdW-DF2": 0.75, "r²SCAN+rVV10": 0.79, "optB88-vdW": 0.78, "RPBE": 0.64}}, "top_above_the_free_molecule_eV": {"covered": {"rev-vdW-DF2": -3.2, "r²SCAN+rVV10": -3.82, "optB88-vdW": -2.93, "RPBE": 1.83, "range": "5.65 eV, 192% of their mean size (0.89 eV without RPBE)", "signs": "differ, but only by RPBE's"}, "clean": {"rev-vdW-DF2": -4.01, "r²SCAN+rVV10": -4.66, "optB88-vdW": -3.72, "RPBE": -0.67}}, "rise_of_the_top_from_the_clean_face_eV": {"rev-vdW-DF2": 0.81, "r²SCAN+rVV10": 0.84, "optB88-vdW": 0.79, "RPBE": 2.5, "range": "1.71 eV, 138% of their mean size (0.05 eV without RPBE)", "signs": "agree"}, "rates": {"about": "By transition-state theory, at kT/h over the highest in free energy of the top and the two sides, with no tunnelling, diffusion or count of equivalent paths. Where two fragments meet, a constant is per site, and is to be multiplied by both coverages. The adsorbate's atoms vibrate harmonically on a rigid slab, with imaginary modes and those under 50 cm⁻¹ raised to that, which understates the entropy of what is loosely bound. They leave out the layer's own vibrations and the entropy of its arrangements. The products apart have no energy here, so no rise to them is counted.", "°C": [200, 300, 400], "forward": {"rev-vdW-DF2_zero_point_change_to_the_top_eV": -0.13, "rev-vdW-DF2_prefactor_over_the_top_at_300_°C_per_s": "4.7e+12", "log10_rate_constant_per_s": {"rev-vdW-DF2": [10.4, 10.9, 11.2], "r²SCAN+rVV10": [10.6, 11.0, 11.3], "optB88-vdW": [9.6, 10.2, 10.6], "RPBE": [9.3, 10.0, 10.4], "range": [1.3, 1.0, 0.9], "range_without_RPBE": [1.0, 0.8, 0.7]}}, "from_the_gas": {"about": "Of an ideal gas that is trapped at every collision, and then either leaves or takes this step, on 15 sites a nm². It assumes a free way to where the path begins, which may be a ready hole in the layer, so the real chance may be orders of magnitude lower.", "collisions_per_site_and_s_at_10_Pa": [4700.0, 4300.0, 4000.0], "log10_chance_per_collision_if_the_way_in_is_free": {"rev-vdW-DF2": [0.0, 0.0, 0.0], "r²SCAN+rVV10": [0.0, 0.0, 0.0], "optB88-vdW": [0.0, 0.0, 0.0], "RPBE": [-22.9, -20.0, -17.8], "range": [22.9, 20.0, 17.8], "range_without_RPBE": [0.0, 0.0, 0.0]}}}, "in_rev-vdW-DF2": {"apart": {"Ru(dmpd)2*": "Ru to 5 Ru; C to 1 Ru (×4); C to 3 Ru; H to 1 Ru; C to 2 Ru", "H*": "H to 3 Ru"}, "along_the_path": {"before": {"eV_against_the_top_on_the_structures_mesh": -0.35, "parting_C16–H17_Å": 1.14, "bonded": "Ru to 5 Ru; C to 1 Ru (×4); C to 3 Ru; H to 1 Ru; C to 2 Ru"}, "top": {"eV_against_the_top_on_the_structures_mesh": 0.0, "parting_C16–H17_Å": 1.51, "bonded": "Ru to 5 Ru; C to 1 Ru (×6); H to 1 Ru (×2); C to 2 Ru"}, "after": {"eV_against_the_top_on_the_structures_mesh": -0.53, "parting_C16–H17_Å": 2.43, "bonded": "Ru to 5 Ru; C to 1 Ru (×5); C to 2 Ru (×2); H to 3 Ru; H to 1 Ru"}}, "at_the_top": {"bonds_to_the_slab_Å": {"Ru1–Ru(s)": [2.71, 2.71, 2.75, 2.79, 2.87], "C10–Ru(s)": [2.2], "C12–Ru(s)": [2.35], "C13–Ru(s)": [2.24], "C16–Ru(s)": [2.29], "H17–Ru(s)": [1.69], "C20–Ru(s)": [2.24], "H21–Ru(s)": [1.89], "C30–Ru(s)": [2.17], "C31–Ru(s)": [2.21, 2.3]}, "own_bonds_Å": {"Ru1–C2": 2.24, "Ru1–C5": 2.34, "C2–C5": 1.41, "C5–C6": 1.51, "C5–C10": 1.48, "C10–C12": 1.46, "C12–C13": 1.46, "C12–C16": 1.48, "Ru1–C20": 2.18, "C20–H21": 1.23, "Ru1–C23": 2.19, "C20–C23": 1.43, "C23–C24": 1.5, "Ru1–C28": 2.21, "C23–C28": 1.44, "C28–C30": 1.51, "C30–C31": 1.45, "C30–C34": 1.52}, "bader_charge_e": -0.27, "bader_charges_e": {"Ru1": 0.38, "C2": -0.15, "C5": -0.06, "C6": 0.03, "C10": -0.18, "C12": -0.06, "C13": -0.23, "C16": -0.13, "C20": -0.29, "C23": -0.06, "C24": 0.03, "C28": -0.09, "C30": -0.07, "C31": -0.25, "C34": 0.03}, "work_function_eV": {"the_layer_alone": 6.59, "with_it": 5.13}, "wavenumbers_cm-1": "907i 76 89 101 121 134 141 145 148 171 174 195 212 215 221 230 243 271 294 297 300 314 324 345 351 364 380 409 416 427 431 444 479 488 512 530 544 558 600 650 667 704 751 791 832 852 874 885 892 912 943 954 960 962 978 980 985 994 996 1007 1014 1030 1075 1095 1118 1158 1175 1188 1214 1238 1256 1304 1332 1338 1340 1353 1354 1357 1362 1380 1389 1417 1419 1422 1427 1433 1440 1449 1465 1629 1782 2600 2831 2908 2910 2925 2932 2945 2969 2985 2989 2989 2995 2998 3039 3041 3048 3062 3066 3074 3092", "to_the_nearest_spectators_Å": ["H11–O(l) 2.24", "H14–O(l) 2.31", "H33–O(l) 2.37"], "structure_Å": "Ru1 0.00 0.00 0.93; C2 1.35 -1.40 2.04; H3 1.95 -1.89 1.26; H4 0.85 -2.11 2.70; C5 1.67 -0.13 2.56; C6 1.47 0.16 4.02; H7 1.28 1.22 4.22; H8 2.41 -0.11 4.53; H9 0.67 -0.45 4.46; C10 2.50 0.88 1.85; H11 2.18 1.89 2.15; C12 3.90 0.90 1.48; C13 4.74 -0.29 1.34; H14 5.81 -0.16 1.56; H15 4.35 -1.16 1.90; C16 4.51 2.24 1.37; H17 4.64 3.25 0.25; H18 5.59 2.22 1.53; H19 4.03 2.99 2.01; C20 -1.68 1.37 1.17; H21 -2.80 1.11 0.74; H22 -1.56 2.45 1.21; C23 -1.47 0.68 2.41; C24 -1.34 1.49 3.66; H25 -2.33 1.92 3.87; H26 -0.65 2.35 3.54; H27 -1.05 0.89 4.53; C28 -1.55 -0.75 2.32; H29 -1.10 -1.26 3.20; C30 -2.83 -1.45 1.95; C31 -2.82 -2.86 1.62; H32 -1.78 -3.32 1.71; H33 -3.60 -3.49 2.05; C34 -3.96 -1.00 2.86; H35 -4.15 0.08 2.77; H36 -3.67 -1.19 3.91; H37 -4.89 -1.54 2.66; Ru(s) 0.54 0.48 -1.72; Ru(s) -2.01 0.60 -0.91; Ru(s) -0.69 -1.78 -0.99; Ru(s) 1.26 2.39 -0.03; Ru(s) 2.48 0.04 -0.17; Ru(s) 5.08 -0.20 -0.87; Ru(s) 3.83 2.22 -0.82; Ru(s) -3.33 -1.64 -0.15; Ru(s) -2.00 -4.01 -0.20; O(l) 1.42 3.97 2.53; O(l) 7.63 1.15 2.11; O(l) -5.72 -4.55 2.11"}}, "notes": ["Ru(dmpd)2* is bound differently on the clean face (Ru to 5 Ru; C to 1 Ru (×6); H to 1 Ru (×2); C to 2 Ru), so the two faces' values are of unlike states.", "The two faces' tops are bound in unlike ways, so their difference includes a change of path.", "In RPBE the reactant lies above the free molecule at this structure, so barriers and rates from that state mean little there."], "doubts": ["The barrier to getting through the layer from the gas has no estimate here, and may be what limits this step.", "Some of these results are doubtful; see the notes after them."], "notes_on_the_results": {"doubts": ["In rev-vdW-DF2 1 of 4 starts of Ru(dmpd)2* on the clean face didn't stay as they were. The lowest of those became Ru(CH3C(CH)CHC(CH2)CH3)(dmpd)* + H*, 0.27 eV below the given state, which may be short-lived."]}, "run_times": ["a search for a fragment's layers with the learned potential PET-MAD (170 atoms): 7,143 s on 16 vCPUs (AMD EPYC).", "anneals by molecular dynamics, and relaxations with a learned potential, and not DFT (120 atoms): 60 s on one shared H100.", "relaxations with a learned potential, and not DFT (120 atoms): 2 s on one shared H100.", "rev-vdW-DF2 relaxation of a slab in our DFT code, 4 runs (120 atoms): 551 to 918 s each on 16 vCPUs (AMD EPYC, Intel Xeon).", "rev-vdW-DF2 single point on a slab in our DFT code, with a search for lower electronic states, 3 runs (120 to 157 atoms): 83 to 1,564 s each on 16 vCPUs (Intel Xeon).", "a search for a fragment's poses with the learned potential PET-MAD (137 atoms): 2,494 s on 16 vCPUs (Intel Xeon).", "a search for a step's saddles with the learned potential PET-MAD, 2 runs (137 to 157 atoms): 1,844 to 2,160 s each on 16 vCPUs (AMD EPYC, Intel Xeon).", "a search for a fragment's poses among spectators with the learned potential PET-MAD (157 atoms): 2,190 s on 16 vCPUs (Intel Xeon).", "rev-vdW-DF2 search for a saddle and its ends in our DFT code, with the learned potential PET-MAD choosing the steps (157 atoms): 6,442 s on 16 vCPUs (Intel Xeon).", "r²SCAN+rVV10 single point on a slab in our DFT code, with a search for lower electronic states, 2 runs (120 to 157 atoms): 496 to 1,995 s each on 16 vCPUs (AMD EPYC, Intel Xeon).", "optB88-vdW single point on a slab in our DFT code, with a search for lower electronic states, 2 runs (120 to 157 atoms): 114 to 231 s each on 16 vCPUs (Intel Xeon).", "RPBE single point on a slab in our DFT code, with a search for lower electronic states, 2 runs (120 to 157 atoms): 59 to 119 s each on 16 vCPUs (AMD EPYC, Intel Xeon).", "rev-vdW-DF2 force constants of an adsorbate by finite differences in our DFT code, 7 runs (157 atoms): 1,117 to 3,996 s each on 16 vCPUs (AMD EPYC, Intel Xeon)."]}